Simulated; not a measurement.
{"material": "amorphous SiO₂/largely crystalline HfO₂ with an oxide layer of 75% U and 25% Be", "family": "dipole layers between amorphous silica and largely crystalline hafnia", "design": {"dopant": "Be", "codopant": "U", "share": 75}, "added_cations_1e14_per_cm2": {"Be": 1.81, "U": 5.44}, "method": "Learned potentials made this structure. NEP89 quenched the two films, and PET-MAD relaxed them, and then, with every mass set to 25 u, melted the middle of the stack at 5000 K, held it at 3200 K for 4.5 ps, cooled it to 1400 K in 9 ps and then to 100 K, and relaxed it. r²SCAN at 500 eV (PAW, Γ point, dipole correction) then relaxed it for up to 12 steps, towards 0.12 eV/Å. Atoms tagged 0 stayed where the potentials put them, and those tagged 2 moved as one body. The undoped stacks' and crystalline oxides' values were calculated beforehand in the DFT code, with the same PAW files. A threshold shift is the vacuum step of a blank, which is the same stack with a layer of HfO₂, less this stack's.", "check_against_measurements": "This method missed its check: for six elements, differences between mean shifts were 0.32 V off, where 0.25 was allowed and predicting no change gives 0.44. That supports a large change's direction, and not its size. The other quantities are unchecked. No measured shift was compared for Be. No measured shift was compared for U.", "limits": "There is no silicon channel, gate metal or fixed charge, and the layer was put at the interface by hand. The potentials have no explicit long-range electrostatics. PET-MAD's energies favour large dipoles more than r²SCAN's do, so it probably exaggerates differences between layers. The slab's free faces can set its gap. The melt's height is fixed by an assumed volume for each oxide, which the added thickness mostly repeats.", "note": "This is one small glass. Its step scatters from glass to glass by 0.6 to 1.2 V, depending on the layer, so only the mean of many is a prediction. A state's shares are as the DFT code divides it among the atoms, and another division would give other shares.", "zero_of_the_shifts": "The blank only adds HfO₂ to HfO₂, which should shift nothing, yet its vacuum step lies 0.26 ± 0.05 V from that of the stack with no layer, for an unknown cause. So the zero of these shifts is unsure by about that much, and those from the blank were mostly more negative than the measured ones. This layer's mean shift is negative from the blank and positive from the stack with no layer, so the calculation doesn't show which way it moves a threshold.", "threshold_shift_of_all_cells_V": {"mean": -0.044, "standard_error": 0.062, "cells": 123, "mean_from_the_stack_with_no_layer": 0.228}, "r2SCAN": {"vacuum_step_hafnia_less_silica_eV": -2.22, "slab_gap_eV": 1.676, "highest_filled_state_shares": {"O": 0.88, "Si": 0.02, "Hf": 0.01, "U": 0.1, "Be": 0.0}, "lowest_empty_state_shares": {"O": 0.09, "Si": 0.0, "Hf": 0.0, "U": 0.91, "Be": 0.0}, "threshold_shift_V": 1.252, "largest_force_left_eV_per_angstrom": 0.066, "dopants": {"Be": {"effective_coordination_number": 2.89, "oxygen_bond_angstrom": 1.584, "share_of_its_oxygens_on_Si": 0.0, "share_of_its_oxygens_on_Hf": 1.0}, "U": {"effective_coordination_number": 4.46, "oxygen_bond_angstrom": 2.004, "share_of_its_oxygens_on_Si": 0.23, "share_of_its_oxygens_on_Hf": 0.58}}, "Si_O_Si_bridges": 42, "oxygens_on_one_Si": 12, "O_O_bonds": 0}, "structure_from_the_learned_potentials": {"cell_angstrom": [10.5, 10.5, 30.0], "elements": "O O O Si O O Si O O Si Si Si O O Si Si O Si O Si O Si Si Si O O Si O Si O O O Si Si O O Si O O Si O O Si O O O O O O O O O O Si O Si Si O O Si O O O O O O O O Si O O O O Hf Hf O O O O O O O O Hf Hf O O Hf O O O Hf O O O O Hf Hf O O O O Hf O Hf O O O Hf O Hf Hf O O O O O Hf Hf Hf O O O Hf Hf O O Hf O Hf O O O Hf O Hf O O O O Hf O Hf O O O O U U O O O O O O O U O O O O O U Be O O Be O U U O O", "tags": "0110111100111100010000100000110111010111101111010000110011100111100010102121122122212112121111111122221112222122121112211221221112222211211222111111111111111111111111111111", "positions_angstrom": [[9.99, 1.163, 5.395], [6.359, 1.746, 13.466], [3.664, 0.584, 18.393], [6.334, 0.602, 7.184], [10.158, 8.212, 9.345], [8.307, 7.339, 11.326], [9.311, 3.762, 11.292], [0.197, 7.727, 11.705], [8.33, 4.993, 7.887], [7.31, 4.896, 9.151], [0.046, 1.832, 9.343], [4.532, 8.718, 9.931], [5.631, 3.324, 11.506], [1.314, 0.867, 9.687], [10.016, 8.405, 7.775], [2.273, 7.023, 7.005], [2.165, 5.665, 6.107], [6.714, 7.242, 11.104], [5.89, 4.426, 8.471], [10.462, 2.546, 6.184], [2.137, 4.033, 8.176], [7.879, 7.685, 5.961], [3.999, 3.368, 11.305], [8.198, 4.75, 6.27], [9.816, 9.944, 7.274], [5.176, 10.099, 6.632], [4.969, 8.501, 6.854], [7.59, 0.715, 6.166], [5.296, 7.485, 13.76], [6.676, 6.196, 9.88], [8.616, 7.689, 7.399], [3.408, 1.94, 10.847], [0.653, 6.11, 11.701], [9.459, 8.316, 10.797], [2.608, 6.528, 8.53], [8.173, 4.1, 10.2], [9.007, 10.452, 5.949], [1.123, 5.537, 10.262], [3.603, 4.552, 10.253], [7.846, 0.34, 9.923], [2.296, 10.126, 11.879], [3.49, 7.952, 6.41], [3.051, 6.684, 17.502], [8.678, 9.727, 10.781], [9.047, 1.273, 9.456], [6.072, 6.761, 12.511], [8.546, 9.016, 5.198], [9.945, 5.054, 12.062], [6.987, 0.029, 8.549], [0.841, 7.789, 7.054], [8.214, 6.169, 5.427], [1.482, 3.083, 5.823], [3.55, 7.844, 10.879], [6.822, 2.308, 12.021], [6.249, 7.796, 6.116], [5.566, 3.624, 7.072], [2.398, 5.152, 9.353], [6.008, 8.648, 10.676], [0.024, 2.998, 10.505], [2.477, 4.132, 6.591], [10.492, 2.224, 7.766], [3.874, 6.718, 14.03], [6.865, 1.118, 10.93], [3.801, 10.168, 9.725], [1.433, 8.63, 14.483], [5.664, 2.043, 7.384], [4.088, 3.887, 6.444], [4.992, 8.235, 8.443], [2.674, 0.514, 10.581], [6.736, 4.058, 6.024], [3.825, 1.711, 14.803], [9.41, 3.754, 5.84], [3.71, 0.417, 22.789], [0.418, 4.563, 16.484], [2.297, 5.673, 23.273], [4.651, 4.34, 14.911], [5.303, 6.641, 20.199], [8.918, 2.175, 24.753], [8.92, 9.171, 24.754], [2.586, 5.613, 21.19], [1.182, 0.424, 22.988], [6.433, 3.925, 22.989], [0.86, 9.174, 24.8], [0.115, 6.918, 18.996], [10.214, 0.423, 24.38], [6.269, 7.388, 15.047], [2.368, 3.201, 18.782], [2.298, 9.173, 23.274], [7.497, 2.293, 21.249], [8.919, 5.675, 24.756], [8.884, 0.846, 19.562], [8.455, 3.888, 20.593], [1.866, 0.424, 16.282], [6.622, 8.102, 18.093], [7.688, 5.71, 21.114], [0.962, 4.702, 14.444], [7.095, 7.353, 20.003], [2.769, 8.326, 12.675], [8.961, 7.418, 22.796], [3.668, 9.171, 24.747], [8.962, 0.419, 22.797], [0.86, 2.174, 24.801], [10.309, 10.038, 19.148], [7.324, 9.098, 21.022], [3.542, 7.366, 20.623], [6.434, 0.426, 22.988], [3.708, 3.921, 22.79], [1.18, 3.923, 22.985], [4.961, 7.423, 24.375], [9.615, 0.152, 17.253], [7.55, 9.174, 23.281], [2.296, 2.174, 23.273], [2.55, 9.134, 21.179], [6.108, 2.174, 24.802], [8.639, 6.74, 18.707], [7.599, 3.412, 18.801], [10.237, 3.148, 20.432], [4.961, 0.422, 24.374], [10.214, 3.923, 24.379], [5.389, 4.139, 18.398], [2.66, 2.418, 21.163], [1.183, 7.423, 22.987], [6.435, 7.425, 22.99], [1.315, 4.214, 20.279], [4.961, 3.923, 24.374], [6.108, 5.673, 24.802], [4.555, 9.06, 19.612], [8.498, 1.854, 17.713], [4.599, 8.888, 13.331], [7.548, 2.175, 23.28], [3.666, 2.172, 24.744], [3.668, 5.675, 24.745], [0.861, 5.672, 24.8], [10.214, 7.423, 24.379], [0.359, 8.538, 17.76], [6.96, 0.535, 20.426], [3.71, 7.419, 22.789], [0.006, 5.934, 20.844], [5.099, 1.039, 20.635], [8.959, 3.922, 22.797], [7.549, 5.674, 23.282], [6.108, 9.176, 24.801], [3.269, 0.434, 20.465], [10.21, 8.41, 20.435], [3.791, 8.06, 17.042], [1.916, 6.307, 12.675], [9.25, 5.513, 16.11], [5.096, 9.596, 17.757], [5.505, 2.068, 15.318], [3.254, 3.734, 12.694], [1.393, 0.613, 19.343], [6.65, 5.391, 17.221], [9.894, 0.139, 14.504], [6.672, 0.487, 18.423], [2.173, 3.402, 16.134], [5.5, 10.345, 16.067], [2.885, 4.835, 14.412], [10.235, 2.769, 17.184], [4.769, 2.668, 17.247], [1.952, 6.124, 16.434], [8.758, 8.214, 15.831], [8.344, 2.892, 12.287], [2.175, 1.854, 17.456], [3.974, 3.388, 21.293], [2.321, 7.105, 18.96], [4.886, 3.801, 20.203], [10.143, 7.287, 21.583], [7.299, 2.253, 16.105], [7.681, 6.82, 16.529], [0.158, 9.486, 15.672], [4.05, 5.484, 17.863], [0.594, 5.028, 18.5]]}, "structure_after_r2SCAN": {"cell_angstrom": [10.5, 10.5, 30.0], "elements": "O O O Si O O Si O O Si Si Si O O Si Si O Si O Si O Si Si Si O O Si O Si O O O Si Si O O Si O O Si O O Si O O O O O O O O O O Si O Si Si O O Si O O O O O O O O Si O O O O Hf Hf O O O O O O O O Hf Hf O O Hf O O O Hf O O O O Hf Hf O O O O Hf O Hf O O O Hf O Hf Hf O O O O O Hf Hf Hf O O O Hf Hf O O Hf O Hf O O O Hf O Hf O O O O Hf O Hf O O O O U U O O O O O O O U O O O O O U Be O O Be O U U O O", "tags": "0110111100111100010000100000110111010111101111010000110011100111100010102121122122212112121111111122221112222122121112211221221112222211211222111111111111111111111111111111", "positions_angstrom": [[9.99, 1.163, 5.395], [6.316, 1.7, 13.432], [3.726, 0.5, 18.376], [6.334, 0.602, 7.184], [10.161, 8.205, 9.351], [8.307, 7.349, 11.351], [9.295, 3.746, 11.293], [0.212, 7.708, 11.705], [8.33, 4.993, 7.887], [7.31, 4.896, 9.151], [0.038, 1.832, 9.334], [4.524, 8.701, 9.922], [5.61, 3.318, 11.516], [1.305, 0.86, 9.665], [10.016, 8.405, 7.775], [2.273, 7.023, 7.005], [2.165, 5.665, 6.107], [6.713, 7.242, 11.113], [5.89, 4.426, 8.471], [10.462, 2.546, 6.184], [2.137, 4.033, 8.176], [7.879, 7.685, 5.961], [3.99, 3.351, 11.262], [8.198, 4.75, 6.27], [9.816, 9.944, 7.274], [5.176, 10.099, 6.632], [4.969, 8.501, 6.854], [7.59, 0.715, 6.166], [5.296, 7.464, 13.782], [6.681, 6.187, 9.905], [8.616, 7.689, 7.399], [3.422, 1.919, 10.806], [0.655, 6.084, 11.707], [9.461, 8.313, 10.797], [2.608, 6.528, 8.53], [8.163, 4.077, 10.196], [9.007, 10.452, 5.949], [1.14, 5.516, 10.278], [3.617, 4.554, 10.236], [7.847, 0.335, 9.911], [2.266, 10.134, 11.847], [3.49, 7.952, 6.41], [3.164, 6.611, 17.463], [8.676, 9.723, 10.782], [9.044, 1.272, 9.46], [6.069, 6.765, 12.527], [8.546, 9.016, 5.198], [9.936, 5.044, 12.06], [6.987, 0.029, 8.549], [0.841, 7.789, 7.054], [8.214, 6.169, 5.427], [1.482, 3.083, 5.823], [3.535, 7.829, 10.874], [6.802, 2.298, 12.001], [6.249, 7.796, 6.116], [5.566, 3.624, 7.072], [2.405, 5.15, 9.341], [5.991, 8.639, 10.692], [0.015, 2.978, 10.523], [2.477, 4.132, 6.591], [10.492, 2.224, 7.766], [3.964, 6.573, 14.146], [6.862, 1.112, 10.919], [3.781, 10.141, 9.712], [1.443, 8.584, 14.433], [5.664, 2.043, 7.384], [4.088, 3.887, 6.444], [4.992, 8.235, 8.443], [2.662, 0.511, 10.536], [6.736, 4.058, 6.024], [3.811, 1.55, 14.854], [9.41, 3.754, 5.84], [3.914, 0.364, 22.772], [0.465, 4.497, 16.463], [2.502, 5.621, 23.257], [4.704, 4.124, 14.817], [5.459, 6.603, 20.216], [9.122, 2.122, 24.737], [9.124, 9.118, 24.738], [2.77, 5.526, 21.163], [1.386, 0.371, 22.972], [6.638, 3.872, 22.972], [1.065, 9.122, 24.784], [0.232, 6.88, 18.95], [10.418, 0.37, 24.364], [6.293, 7.426, 15.06], [2.501, 3.151, 18.758], [2.503, 9.121, 23.258], [7.637, 2.223, 21.238], [9.123, 5.622, 24.739], [8.97, 0.827, 19.512], [8.568, 3.811, 20.562], [1.875, 0.378, 16.279], [6.718, 8.005, 18.095], [7.878, 5.659, 21.092], [0.985, 4.572, 14.435], [7.252, 7.296, 20.007], [2.705, 8.352, 12.627], [9.166, 7.365, 22.78], [3.872, 9.119, 24.73], [9.166, 0.366, 22.781], [1.064, 2.122, 24.785], [10.406, 10.028, 19.123], [7.474, 9.051, 21.003], [3.684, 7.29, 20.598], [6.638, 0.373, 22.972], [3.913, 3.868, 22.774], [1.385, 3.871, 22.969], [5.166, 7.371, 24.359], [9.69, 0.106, 17.222], [7.754, 9.122, 23.265], [2.501, 2.122, 23.257], [2.715, 9.07, 21.156], [6.312, 2.121, 24.785], [8.756, 6.684, 18.662], [7.68, 3.347, 18.777], [10.366, 3.131, 20.412], [5.165, 0.37, 24.358], [10.418, 3.87, 24.363], [5.506, 4.057, 18.353], [2.826, 2.377, 21.147], [1.388, 7.37, 22.971], [6.639, 7.372, 22.974], [1.446, 4.187, 20.239], [5.166, 3.871, 24.358], [6.313, 5.621, 24.786], [4.693, 8.988, 19.57], [8.541, 1.803, 17.645], [4.509, 8.82, 13.375], [7.753, 2.122, 23.264], [3.871, 2.119, 24.728], [3.873, 5.622, 24.729], [1.066, 5.62, 24.784], [10.418, 7.37, 24.363], [0.501, 8.526, 17.721], [7.079, 0.476, 20.412], [3.915, 7.367, 22.772], [0.206, 5.941, 20.805], [5.222, 0.97, 20.558], [9.163, 3.869, 22.781], [7.753, 5.622, 23.266], [6.312, 9.123, 24.785], [3.377, 0.394, 20.458], [10.303, 8.386, 20.384], [3.896, 7.988, 16.993], [1.916, 6.278, 12.707], [9.358, 5.538, 16.095], [5.198, 9.518, 17.731], [5.505, 2.0, 15.293], [3.187, 3.697, 12.634], [1.476, 0.598, 19.366], [6.748, 5.29, 17.124], [9.965, 0.008, 14.466], [6.774, 0.382, 18.383], [2.246, 3.355, 16.136], [5.543, 10.291, 16.043], [2.918, 4.792, 14.348], [10.276, 2.724, 17.165], [4.765, 2.603, 17.234], [2.044, 6.048, 16.409], [8.79, 8.198, 15.863], [8.311, 2.899, 12.299], [2.318, 1.813, 17.418], [4.119, 3.373, 21.263], [2.445, 7.031, 18.927], [5.042, 3.762, 20.169], [10.274, 7.263, 21.535], [7.321, 2.225, 16.079], [7.734, 6.772, 16.496], [0.215, 9.427, 15.692], [4.177, 5.425, 17.837], [0.684, 4.981, 18.47]]}, "run_times": ["melt and quench of 2 cells with the learned potential PET-MAD, 64 runs (172 atoms): 2,895 to 4,950 s each on 4 vCPUs (AMD EPYC, Intel Xeon).", "r²SCAN relaxation, 128 runs (172 atoms): 465 to 4,455 s each on 16 vCPUs (AMD EPYC, Intel Xeon).", "HSE06 single point, 4 runs (172 atoms): 569 to 924 s each on 16 vCPUs (AMD EPYC)."]}